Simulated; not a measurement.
{"formula": "Na5Fe3F14", "space_group": "P2_1/c", "property": "dielectric response", "method": {"name": "r²SCAN+U (U = 2.5 eV on Fe) finite displacements for the vibrations and the Born charges, by forces and Berry phases, and HSE06 perturbation theory for the electronic permittivity, at 0 K, in its magnetic order", "program": "dft", "known_error": "In our tests of this method on magnetic insulators in which HSE06 gave a value, most of them with a U, the electronic permittivity was typically 5% from the measured one (12 crystals, whose mean errors reached 10%), and the static one typically 7% (15, many measured at room temperature, whose mean errors reached 21%)."}, "notes": ["Perturbation theory here doesn't take r²SCAN with spin, so the electronic permittivity is HSE06's, on the same structure.", "The indices and the reflectance, at normal incidence, hold well below the gap and above the vibrations, and the polarisability is by Clausius and Mossotti's relation. A single permittivity is a mean over directions, and the single index and the reflectance follow from the mean electronic permittivity. The principal indices are listed lowest first, and the birefringence is their spread.", "Tensors have x along a and y in the plane of a and b, and a Born tensor is that of the atom at its site's listed position, with a row for each direction of the field. An element's sites are numbered in the structure's order.", "The listed frequencies are harmonic, at Γ and transverse, with each degenerate set given once, and a negative one is imaginary. Stability away from Γ wasn't calculated.", "The remaining notes are on the crystal's structure and ground state.", "In our tests on five chlorides and bromides, the gap in r²SCAN with a U was up to 1.5 eV too narrow. We have tested no fluoride, whose gap may be several eV too narrow.", "r²SCAN+U can choose the wrong magnetic order, or give one to a crystal that really has none."], "caution": "Some of these results are doubtful; see the notes after them.", "structure": {"cell": {"a": 7.385, "b": 7.293, "c": 12.623, "beta": 124.91}, "sites": [["Na", "2a", 0, 0, 0], ["Na", "4e", 0.0086, 0.2403, 0.735], ["Na", "4e", 0.4942, 0.6913, 0.2517], ["Fe", "2b", 0.5, 0, 0], ["Fe", "2c", 0, 0, 0.5], ["Fe", "2d", 0.5, 0, 0.5], ["F", "4e", 0.1145, 0.6557, 0.1479], ["F", "4e", 0.1455, 0.2138, 0.6063], ["F", "4e", 0.1811, 0.005, 0.8832], ["F", "4e", 0.2525, 0.5789, 0.0007], ["F", "4e", 0.3052, 0.0601, 0.3224], ["F", "4e", 0.4556, 0.5688, 0.6308], ["F", "4e", 0.4927, 0.2524, 0.0551]], "relaxed_in": "r²SCAN+U (U = 2.5 eV on Fe)", "starting_structure": "a measured one from the Crystallography Open Database"}, "values": {"static_permittivity": null, "electronic_permittivity": 2.12, "ionic_permittivity": null, "refractive_index": 1.45, "principal_refractive_indices": [1.448, 1.456, 1.459], "birefringence": 0.01, "reflectance_below_the_gap": 0.034, "electronic_polarisability_Å3_per_formula_unit": 18.0, "static_permittivity_tensor": null, "electronic_permittivity_tensor": [[2.13, 0, 0], [0, 2.12, 0], [0, 0, 2.1]], "born_charges_e": [{"site": "Na1", "mean": 1.16, "tensor": [[1.27, -0.04, -0.03], [0.04, 1.26, 0.04], [-0.01, 0.03, 0.94]]}, {"site": "Na2", "mean": 1.12, "tensor": [[1.06, -0.1, 0.09], [-0.09, 1.07, 0.08], [0.03, 0.05, 1.21]]}, {"site": "Na3", "mean": 1.11, "tensor": [[1.07, 0.12, -0.09], [0.09, 1.02, 0.09], [-0.05, -0.01, 1.23]]}, {"site": "Fe1", "mean": 3.18, "tensor": [[3.09, 0.07, -0.02], [-0.19, 3.45, 0.19], [0, -0.05, 2.99]]}, {"site": "Fe2", "mean": 3.2, "tensor": [[3.49, -0.27, 0], [0.05, 3.06, -0.04], [0, 0.03, 3.03]]}, {"site": "Fe3", "mean": 3.32, "tensor": [[3.44, 0.3, 0.09], [-0.16, 3.47, 0.12], [0.07, -0.08, 3.04]]}, {"site": "F1", "mean": -1.06, "tensor": [[-0.87, 0.05, 0.08], [0.05, -1.0, -0.38], [0.06, -0.38, -1.3]]}, {"site": "F2", "mean": -1.07, "tensor": [[-0.88, -0.11, -0.07], [-0.09, -1.27, -0.36], [-0.06, -0.4, -1.05]]}, {"site": "F3", "mean": -1.06, "tensor": [[-1.23, 0, -0.38], [0.02, -0.85, 0.01], [-0.41, -0.01, -1.1]]}, {"site": "F4", "mean": -1.17, "tensor": [[-2.2, -0.02, -0.02], [0, -0.7, 0.01], [0, 0.01, -0.6]]}, {"site": "F5", "mean": -1.08, "tensor": [[-0.84, 0, -0.09], [0.02, -0.87, 0.23], [-0.07, 0.19, -1.52]]}, {"site": "F6", "mean": -1.06, "tensor": [[-1.08, 0.12, 0.38], [0.14, -0.92, -0.14], [0.4, -0.11, -1.18]]}, {"site": "F7", "mean": -1.16, "tensor": [[-0.7, -0.02, 0.09], [0.03, -2.09, 0.03], [0.07, 0.03, -0.7]]}], "infrared_active_frequencies_cm-1": [-47, -39, 68, 71, 73, 77, 79, 84, 88, 94, 99, 105, 110, 110, 114, 121, 125, 128, 134, 138, 140, 149, 155, 157, 158, 161, 162, 170, 174, 174, 181, 184, 187, 193, 203, 206, 211, 215, 219, 224, 226, 228, 232, 236, 246, 249, 254, 259, 261, 265, 275, 277, 288, 290, 291, 296, 308, 400, 401, 418, 420, 455, 468, 477, 478, 484, 490, 498, 507, 512, 514, 546, 551, 552, 588], "permittivity_that_each_adds": null, "other_optical_frequencies_cm-1": [33, 39, 63, 79, 82, 89, 104, 110, 119, 126, 130, 131, 156, 163, 169, 175, 184, 192, 198, 201, 202, 209, 212, 221, 223, 231, 236, 240, 242, 244, 260, 273, 276, 281, 283, 285, 293, 297, 319, 324, 382, 383, 398, 401, 414, 425, 428, 454, 507, 511, 549, 552, 606, 608], "highest_polar_longitudinal_frequency_cm-1": 629}, "ground_state": {"method": "r²SCAN+U", "program": "dft", "energy_above_hull_meV_per_atom": 9, "magnetic_order": "ferrimagnetic", "kind_of_order_is_decided_in_this_method": false}, "notes_on_the_results": {"notes": ["The static permittivity is too unsure to count as a result. A vibration at Γ is imaginary, at 47i cm⁻¹, so in r²SCAN+U the crystal would distort, unless zero-point motion or heat holds it. The ions' response holds only at a minimum. Moving the atoms along the vibration at 47i cm⁻¹ would lower the space group to Pc. From the electrons and the real vibrations alone, the static permittivity would be 7.73 along b, and from 6.89 to 8.84 in the plane of a and c, with a mean of 7.82. That leaves out a polar vibration that came out imaginary or at zero, so a real crystal's value may be far higher for a field along that vibration's dipole.", "The lowest optical vibration's kinetic energy is 86% Na and 13% F, and the highest one's 100% F.", "By site, the lowest vibration's kinetic energy is 84% Na1.", "The structure's symmetry forbids piezoelectricity.", "For comparison, the crystal was relaxed again and calculated wholly in PBEsol, with a U of 3.5 eV on Fe. Its volume there is 2.1% larger. Its gap on the k-mesh is then 2.62 eV. That gives a mean electronic permittivity of 2.36 and no firm static one, with the lowest vibration at 45i cm⁻¹. That relaxation, and any run in PBEsol with phonons or Berry phases, count in this record's times, but not in its values.", "The remaining notes are on the crystal's structure and ground state.", "The magnetic order is undecided, since the lowest states are too close to rank with confidence."]}, "run_times": {"this_property": ["r²SCAN+U finite-difference Γ-point phonons with their ground state (44 atoms, 18 k-points, spin-polarised): 32 min on 16 vCPUs (Intel Xeon).", "r²SCAN+U single point with Berry-phase polarisation, 67 runs (44 atoms, 36 k-points, spin-polarised): 34 s to 3.9 min each on 16 vCPUs (Intel Xeon), summing to 75 min.", "HSE06 single point (44 atoms, 4 k-points, spin-polarised): 46 s on 16 vCPUs (Intel Xeon).", "HSE06 DFPT permittivity and Born charges with their ground state (44 atoms, 4 k-points, further k-points of its own for the field's response, spin-polarised): 7.9 min on 32 vCPUs (Intel Xeon).", "PBEsol+U single point, 2 runs (44 atoms, spin-polarised): 12 s (18 k-points) and 30 s (72 k-points) on 16 vCPUs (AMD EPYC).", "PBEsol+U relaxation (44 atoms, 18 k-points, spin-polarised, 5 steps): 40 s on 16 vCPUs (Intel Xeon).", "PBEsol+U single point with band energies, 2 runs (44 atoms, 72 k-points, spin-polarised): 18 s (bands at 5 k-points) and 47 s (bands at 55 k-points) on 16 vCPUs (AMD EPYC).", "PBEsol+U DFPT Γ-point phonons, permittivity and Born charges with their ground state (44 atoms, 36 k-points, further k-points of its own for the field's response, spin-polarised): 16 min on 16 vCPUs (Intel Xeon).", "Together these used 38 vCPU-hours."]}}